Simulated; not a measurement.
{"formula": "Rb5NpF9", "space_group": "Cmc2_1", "property": "Mössbauer parameters", "of": {"nucleus": "237Np"}, "method": {"name": "r²SCAN", "program": "dft", "known_error": "In our tests its isomer shifts missed 6 measured ones by 6 mm/s on average, of a range of 92."}, "notes": ["The parameters are for atoms at rest. They are calculated with harder PAW data than usual. Velocities are for the γ ray of 59.54 keV. They are calculated without the U, on the structure and in the magnetic order that r²SCAN+U gave. The coupling is eQVzz, for the ground level's tabulated quadrupole moment Q of +3886 mb (Stone, IAEA, INDC(NDS)-0833, 2021).", "The isomer shift is against NpAl₂, from the density at the nucleus by a straight line that is fitted to the measured shifts of 6 sites. So few sites, of which only one is in a metal, make the known error itself unsure. The one of Np(VI) was missed by 16 mm/s when it was left out of the fit. We haven't compared this nucleus's calculated couplings with measured ones.", "Spin–orbit coupling is left out, which can move the gradients at and beside Np. In our tests it moved some heavy elements' by next to nothing, and Bi's in Bi₂Se₃ by over half.", "The gradients are those of the magnetic state, whose order, uneven filling of the orbitals or slight distortion can give a site a gradient or an asymmetry that the structure's symmetry forbids.", "The remaining notes are on the crystal's structure and ground state.", "The ground state's moments on neptunium are the spins alone, without the orbital moments that spin–orbit coupling brings. The real moments on neptunium, and their order, may be quite different, or they may vanish.", "With spin–orbit coupling a gap in r²SCAN+U is usually too narrow, so it needn't be nearer the real one than the gap without.", "r²SCAN+U can choose the wrong magnetic order, or give one to a crystal that really has none."], "caution": "The crystal's structure or ground state is in some doubt; see the notes after the results.", "values": {"sites": {"Np": {"isomer_shift_mm_per_s": -6, "quadrupole_coupling_mm_per_s": null}}}, "structure": {"cell": {"a": 8.201, "b": 13.201, "c": 10.826}, "sites": [["Rb", "4a", 0, 0.0796, 0], ["Rb", "8b", 0.2472, 0.3965, 0.1909], ["Rb", "8b", 0.2446, 0.1412, 0.3423], ["Np", "4a", 0, 0.3386, 0.5384], ["F", "4a", 0, 0.0193, 0.2529], ["F", "4a", 0, 0.1584, 0.5142], ["F", "4a", 0, 0.2545, 0.7329], ["F", "4a", 0, 0.3015, 0.3364], ["F", "4a", 0, 0.4518, 0.692], ["F", "8b", 0.1716, 0.4603, 0.4674], ["F", "8b", 0.2394, 0.2183, 0.064]], "relaxed_in": "r²SCAN+U (U = 1 eV on Np)", "starting_structure": "a guess, made by putting other elements into another crystal's structure, and relaxing or resizing it with learned potentials"}, "ground_state": {"method": "r²SCAN+U", "program": "dft", "energy_above_hull_meV_per_atom": 0, "magnetic_order": "ferromagnetic", "kind_of_order_is_decided_in_this_method": false}, "notes_on_the_results": {"notes": ["At Np the calculation gives a quadrupole coupling eQVzz of −22.63 mm/s, from Vzz = −11.6 at 64° to its shortest bond (to F) and η = 0.59, with Vzz in 10²¹ V/m².", "No quadrupole coupling is given as a value, since the f shell may be partly filled, and this calculation can't be relied on for which of its orbitals are filled.", "No hyperfine field is given, since at Np it usually comes mostly from the 5f electrons' orbital moment, which needs spin–orbit coupling.", "The remaining notes are on the crystal's structure and ground state.", "The magnetic order is undecided, since the lowest states are too close to rank with confidence.", "The electrons with a U may settle in several states, and this is the lowest that a search found in this cell."]}, "run_times": {"this_property": ["r²SCAN single point, 2 runs (30 atoms, spin-polarised): 38 s (72 k-points) and 83 s (3×3×3 k-mesh) on 16 vCPUs.", "r²SCAN single point with electric field gradients (30 atoms, 72 k-points, spin-polarised, 800 eV cutoff): 99 s on 16 vCPUs (AMD EPYC).", "Together these used 59 vCPU-minutes."]}}